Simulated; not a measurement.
{"formula": "Y4IrTe2S", "space_group": "P2/m", "property": "Mössbauer parameters", "of": {"nucleus": "193Ir"}, "method": {"name": "r²SCAN+rVV10", "program": "dft", "known_error": "These runs use's own PAW data, which differ from the ground state's."}, "notes": ["Spin–orbit coupling is left out, which can move the gradients at and beside Ir and Te. In our tests it moved some heavy elements' by next to nothing, and Bi's in Bi₂Se₃ by over half."], "values": {"sites": {"Ir": {"isomer_shift_mm_per_s": 3.3, "quadrupole_splitting_mm_per_s": -4.5, "Vzz_1e21_V_per_m2": -28.8, "asymmetry": 0.29, "Vzz_axis": "at 74° to its shortest bond (to Y)"}}}, "structure": {"cell": {"a": 7.254, "b": 4.084, "c": 7.419, "beta": 108.7}, "sites": [["Y", "2m", 0.2554, 0, 0.7871], ["Y", "2n", 0.224, 0.5, 0.2052], ["Ir", "1a", 0, 0, 0], ["Te", "1f", 0, 0.5, 0.5], ["Te", "1g", 0.5, 0, 0.5], ["S", "1e", 0.5, 0.5, 0]], "relaxed_in": "r²SCAN+rVV10", "starting_structure": "a calculated one from the Alexandria database"}, "ground_state": {"method": "r²SCAN+rVV10", "program": "dft", "energy_above_hull_meV_per_atom": 37, "magnetic_order": "none"}, "notes_on_the_results": {"notes": ["The parameters are for atoms at rest. Velocities are for the γ ray of 73 keV. The splitting has the sign of eQVzz, for the ground level's tabulated quadrupole moment Q of +751 mb (Stone, IAEA, INDC(NDS)-0833, 2021).", "By Löwdin's projections in the DFT code, Ir's d orbitals hold 8.18 electrons, and dxy + dx²−y² − (dxz + dyz)/2 − dz² is +0.08, with z along the axis of Vzz. These counts move charge from anions to cations, so they compare only between sites with like neighbours, and to about 0.03 electron. A positive imbalance makes Vzz more positive, but uneven p orbitals, which aren't counted, often outweigh it.", "The isomer shift is against Ir metal, from the density at the nucleus by a straight line that is fitted to the measured shifts of 7 sites. So few sites make the known error itself unsure, and five of them are complex ions, which we calculated in salts of our own choice."]}, "run_times": {"this_property": ["r²SCAN+rVV10 single point with electric field gradients (8 atoms, 1,936 k-points): 35 s on 16 vCPUs (Intel Xeon).", "r²SCAN+rVV10 single point with electric field gradients on a coarser k-mesh as a check (8 atoms, 936 k-points): 2.7 min on 4 vCPUs (Intel Xeon).", "r²SCAN+rVV10 single point (8 atoms, 420 k-points): 17 s on 16 vCPUs (AMD EPYC).", "Together these used 25 vCPU-minutes."]}}